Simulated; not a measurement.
{"formula": "Bi2P4O13", "space_group": "C2/c", "property": "phonon spectrum", "method": {"name": "harmonic phonons by finite displacements in r²SCAN", "program": "The DFT code for the forces and phonopy 4.13 for the interpolation, with our own scripts for the force constants and sums", "known_error": "In our tests of r²SCAN on insulators without moments, the highest optical frequency at Γ, without any longitudinal shift, was typically 1.3% from the measured one (91 crystals) and the entropy at 298 K 1.2% (62), with nine in ten within about 6 and 4%, but one soft polar mode was 30% too low."}, "notes": ["The force constants are from frozen waves at 6 distinct wavevectors, on a superlattice that is at least 13 Å across.", "The LO–TO splitting is from Born charges and ε∞ found by perturbation theory with r²SCAN.", "The sums over the modes are given whether or not the crystal survives to each temperature, and leave out anharmonicity and thermal expansion.", "An instability between the calculated wavevectors could be missed, as could a weak one to a uniform strain.", "The Debye temperature is that of a Debye spectrum with the same mean frequency, and can lie far from the usual one, which rests on the sound waves.", "The dispersion's lines are in the reciprocal axes of the conventional cell, and run from Γ up to the wave that doubles the primitive cell. A point with * is interpolated, which is least sure for the lowest branches, and can make a real mode imaginary. At ζ = 0 the longitudinal modes have their shift for that direction. Only the lowest and the highest modes are listed, and … stands for the rest.", "Wavevectors q are in the reciprocal axes of the conventional cell.", "The vibrations are calculated without spin–orbit coupling, which can shift them with such heavy atoms.", "The remaining notes are on the crystal's structure and ground state.", "With spin–orbit coupling a gap in r²SCAN is usually too narrow, so it needn't be nearer the real one than the gap without."], "values": {"has_imaginary_modes": false, "highest_frequency_cm-1": 1269, "optical_frequencies_at_gamma_cm-1": [52, 56, 56, 57, 68, 72, 79, 80, 88, 90, 91, 95, 97, 103, 113, 119, 120, 127, 129, 130, 135, 138, 143, 146, 148, 160, 166, 176, 185, 195, 199, 200, 206, 220, 231, 233, 235, 249, 259, 267, 268, 282, 284, 308, 313, 319, 320, 327, 336, 364, 367, 369, 370, 402, 404, 427, 432, 435, 442, 449, 452, 463, 473, 485, 486, 501, 504, 504, 510, 522, 527, 552, 562, 562, 567, 577, 579, 580, 580, 668, 671, 731, 733, 781, 787, 940, 946, 984, 992, 1008, 1027, 1049, 1052, 1058, 1058, 1065, 1070, 1070, 1071, 1087, 1091, 1119, 1128, 1134, 1137, 1137, 1180, 1186, 1196, 1201, 1263], "frequencies_at_zone_boundary_cm-1": {"q = (0, 0, 1/2)": [31, 31, 33, 33, 58, 58, 62, 62, 79, 79, 81, 81, 90, 90, 101, 101, 107, 107, 114, 114, 128, 128, 133, 133, 141, 141, 148, 148, 163, 163, 189, 189, 194, 194, 209, 209, 231, 231, 244, 244, 262, 262, 272, 272, 282, 282, 310, 310, 320, 320, 331, 331, 366, 366, 370, 370, 404, 404, 427, 427, 442, 442, 452, 452, 472, 472, 486, 486, 503, 503, 511, 511, 524, 524, 554, 554, 571, 571, 578, 578, 582, 582, 669, 669, 732, 732, 784, 784, 946, 946, 988, 988, 1023, 1023, 1051, 1051, 1057, 1057, 1068, 1068, 1071, 1071, 1089, 1089, 1124, 1124, 1135, 1135, 1182, 1182, 1199, 1199, 1262, 1262], "q = (1, 0, 0)": [32, 39, 56, 61, 65, 65, 74, 74, 78, 86, 92, 98, 99, 99, 106, 109, 114, 119, 126, 131, 134, 136, 140, 140, 146, 153, 158, 160, 162, 163, 165, 173, 178, 179, 185, 203, 207, 224, 237, 241, 243, 245, 257, 277, 293, 295, 298, 298, 303, 313, 328, 339, 356, 362, 386, 387, 398, 398, 428, 432, 434, 441, 461, 465, 467, 468, 493, 505, 507, 507, 529, 537, 537, 541, 546, 556, 561, 568, 574, 574, 578, 580, 681, 686, 719, 722, 771, 781, 948, 948, 994, 1002, 1012, 1045, 1051, 1054, 1062, 1063, 1065, 1068, 1069, 1074, 1087, 1104, 1123, 1125, 1127, 1129, 1139, 1178, 1210, 1230, 1237, 1238], "q = (1, 0, 1/2)": [41, 41, 61, 61, 65, 65, 68, 68, 86, 86, 91, 91, 99, 99, 112, 112, 113, 113, 130, 130, 134, 134, 143, 143, 145, 145, 155, 155, 164, 164, 170, 170, 176, 176, 199, 199, 228, 228, 236, 236, 242, 242, 263, 263, 294, 294, 296, 296, 309, 309, 334, 334, 359, 359, 386, 386, 398, 398, 432, 432, 434, 434, 463, 463, 470, 470, 498, 498, 508, 508, 532, 532, 540, 540, 553, 553, 562, 562, 572, 572, 580, 580, 683, 683, 721, 721, 776, 776, 948, 948, 998, 998, 1028, 1028, 1052, 1052, 1063, 1063, 1065, 1065, 1071, 1071, 1090, 1090, 1124, 1124, 1129, 1129, 1167, 1167, 1220, 1220, 1237, 1237], "q = (1/2, 1/2, 1/2)": [48, 54, 58, 63, 65, 67, 75, 75, 86, 93, 98, 99, 106, 107, 109, 117, 119, 124, 124, 126, 128, 134, 136, 144, 145, 149, 153, 154, 158, 168, 173, 173, 180, 197, 219, 221, 222, 227, 252, 252, 260, 265, 272, 276, 288, 290, 304, 306, 316, 320, 330, 336, 362, 366, 377, 381, 399, 402, 424, 427, 436, 440, 458, 459, 468, 474, 489, 489, 499, 504, 521, 524, 525, 532, 552, 558, 558, 560, 573, 577, 581, 585, 673, 674, 725, 726, 783, 785, 940, 942, 986, 989, 1012, 1016, 1058, 1062, 1064, 1068, 1078, 1079, 1088, 1089, 1096, 1100, 1125, 1127, 1136, 1143, 1147, 1170, 1195, 1202, 1208, 1269], "q = (1/2, 1/2, 0)": [49, 53, 57, 62, 62, 69, 72, 81, 84, 85, 91, 101, 106, 109, 116, 117, 121, 121, 124, 127, 130, 134, 138, 140, 146, 149, 155, 157, 160, 166, 173, 180, 182, 197, 211, 215, 219, 226, 244, 249, 263, 266, 275, 278, 289, 289, 305, 306, 316, 320, 327, 339, 363, 364, 378, 380, 400, 401, 425, 425, 434, 443, 457, 459, 466, 475, 488, 490, 497, 506, 518, 524, 528, 532, 550, 554, 562, 566, 573, 575, 583, 583, 672, 675, 725, 726, 781, 788, 940, 941, 984, 991, 1011, 1017, 1058, 1062, 1065, 1067, 1078, 1080, 1084, 1092, 1098, 1109, 1124, 1124, 1130, 1131, 1156, 1170, 1197, 1202, 1207, 1269]}, "dispersion_cm-1": {"(ζ, 0, 0)": {"ζ = 0": [0, 0, 0, 53, 56, 57, 60, 68, 72, 79, 80, 88, 90, 91, 95, 97, 103, "…", 1180, 1186, 1201, 1237, 1263], "ζ = 1/2*": [24, 26, 51, 53, 54, 62, 72, 73, 76, 78, 88, 89, 96, 99, 101, "…", 1186, 1198, 1203, 1238, 1254], "ζ = 1": [32, 39, 57, 61, 65, 65, 74, 74, 78, 86, 92, 98, 99, 99, 106, 109, 114, "…", 1178, 1210, 1230, 1237, 1238]}, "(0, ζ, 0)": {"ζ = 0": [0, 0, 0, 52, 56, 57, 57, 68, 72, 79, 80, 88, 91, 95, 97, 98, 103, "…", 1180, 1186, 1196, 1254, 1263], "ζ = 1/2*": [46, 58, 59, 62, 64, 69, 74, 84, 85, 92, 93, 100, 108, 113, 118, "…", 1162, 1190, 1199, 1242, 1249], "ζ = 1": [32, 39, 57, 61, 65, 65, 74, 74, 78, 86, 92, 98, 99, 99, 106, 109, 114, "…", 1178, 1210, 1230, 1237, 1238]}, "(0, 0, ζ)": {"ζ = 0": [0, 0, 0, 52, 56, 56, 57, 68, 72, 79, 80, 88, 90, 91, 95, 98, 103, "…", 1186, 1196, 1201, 1262, 1263], "ζ = 1/4*": [16, 17, 32, 45, 47, 56, 66, 69, 74, 77, 81, 85, 89, 91, 97, "…", 1184, 1197, 1201, 1262, 1262], "ζ = 1/2": [31, 31, 33, 33, 58, 58, 62, 62, 79, 79, 81, 81, 90, 90, 101, 101, 107, 107, 114, 114, 128, 128, 133, 133, 141, 141, 148, 148, 163, 163, "…", 1124, 1124, 1135, 1135, 1182, 1182, 1199, 1199, 1262, 1262]}}, "density_of_states": {"bin_width_cm-1": 100, "percent_of_modes": [11, 19, 11, 9, 10, 12, 2, 4, 0, 3, 10, 7, 3]}, "mean_frequency_cm-1": 492, "mean_frequency_by_element_cm-1": {"Bi": 101, "P": 640, "O": 507}, "debye_temperature_of_the_mean_frequency_K": 944, "widest_gap_cm-1": 150, "branch_groups": [{"branches": 50, "range_cm-1": [0, 321], "kinetic_energy_percent": {"O": 64, "Bi": 24, "P": 13}}, {"branches": 2, "range_cm-1": [327, 340], "kinetic_energy_percent": {"O": 89, "P": 11}}, {"branches": 4, "range_cm-1": [356, 387], "kinetic_energy_percent": {"O": 93}}, {"branches": 2, "range_cm-1": [398, 406], "kinetic_energy_percent": {"O": 90}}, {"branches": 24, "range_cm-1": [424, 585], "kinetic_energy_percent": {"O": 75, "P": 24}}, {"branches": 2, "range_cm-1": [668, 686], "kinetic_energy_percent": {"P": 51, "O": 49}}, {"branches": 2, "range_cm-1": [719, 735], "kinetic_energy_percent": {"P": 58, "O": 42}}, {"branches": 2, "range_cm-1": [771, 789], "kinetic_energy_percent": {"P": 62, "O": 37}}, {"branches": 2, "range_cm-1": [939, 973], "kinetic_energy_percent": {"O": 84, "P": 16}}, {"branches": 24, "range_cm-1": [984, 1269], "kinetic_energy_percent": {"O": 70, "P": 30}}], "zero_point_energy_meV_per_atom": 91.5, "vibrational_free_energy_meV_per_atom": {"50 K": 91, "100 K": 89, "200 K": 80, "298 K": 64, "600 K": -16, "1000 K": -173}, "vibrational_entropy_J_per_K_mol_atoms": {"50 K": 1.9, "100 K": 5.7, "200 K": 12.7, "298 K": 18.5, "600 K": 31.7, "1000 K": 43.3}, "isochoric_heat_capacity_J_per_K_mol_atoms": {"50 K": 3.5, "100 K": 7.5, "200 K": 12.9, "298 K": 16.2, "600 K": 21.4, "1000 K": 23.5}, "isochoric_specific_heat_at_298_K_J_per_g_K": 0.412, "mean_on_site_force_constant_N_per_m": {"Bi": 188, "P": 1008, "O": 362}, "rms_displacement_along_one_axis_at_298_K_Å": {"Bi": 0.086, "P": 0.081, "O": 0.112}, "rms_displacement_along_one_axis_at_0_K_Å": {"Bi": 0.032, "P": 0.041, "O": 0.062}, "rms_displacement_by_axis_at_298_K_Å": {"Bi": {"a": 0.087, "b": 0.087, "c": 0.085}, "P": {"a": 0.081, "b": 0.08, "c": 0.078}, "O": {"a": 0.109, "b": 0.113, "c": 0.113}}}, "structure": {"cell": {"a": 12.035, "b": 6.906, "c": 13.291, "beta": 106.4}, "sites": [["Bi", "8f", 0.1963, -0.0003, 0.0597], ["P", "8f", 0.0105, 0.3569, 0.3632], ["P", "8f", 0.2303, 0.4942, 0.1592], ["O", "4e", 0, 0.267, 0.25], ["O", "8f", 0.0018, 0.1941, 0.4343], ["O", "8f", 0.0966, 0.4994, 0.1569], ["O", "8f", 0.112, 0.4926, 0.3935], ["O", "8f", 0.1999, 0.0061, 0.7272], ["O", "8f", 0.2476, 0.1802, 0.9025], ["O", "8f", 0.249, 0.3276, 0.5988]], "relaxed_in": "r²SCAN", "starting_structure": "a measured one from the Crystallography Open Database"}, "ground_state": {"method": "r²SCAN", "program": "dft", "energy_above_hull_meV_per_atom": 0, "magnetic_order": "none"}, "notes_on_the_results": {"notes": ["The optical frequencies at Γ are without the shift of the longitudinal modes, which takes none above the highest.", "The zone's boundary is listed only where a wave doubles the cell. The softest mode there has 59% of its kinetic energy on Bi, 26% on O and 15% on P, and moves the atoms mostly along a.", "The remaining notes are on the crystal's structure and ground state.", "Without spin–orbit coupling, a wide gap in r²SCAN of an oxide of Bi is typically within about 10% of the measured edge of absorption."]}, "run_times": {"this_property": ["r²SCAN single point (38 atoms, 24 k-points): 34 s on 4 vCPUs (AMD EPYC).", "r²SCAN single point, 261 runs: from 8 s (38 atoms, 24 k-points) to 54 s (76 atoms, 12 k-points) on 16 vCPUs (AMD EPYC), summing to 2.3 h.", "r²SCAN DFPT permittivity and Born charges with their ground state (38 atoms, 24 k-points, further k-points of its own for the field's response): 39 s on 16 vCPUs (AMD EPYC).", "phonopy, phonon spectrum and thermal properties from given force constants (38 atoms): 48 s on 4 vCPUs (Intel Xeon).", "phonopy, phonon density of states from given force constants (38 atoms): 17 s on 4 vCPUs (Intel Xeon).", "phonopy, phonon dispersion from given force constants (38 atoms): 2 s on 4 vCPUs (Intel Xeon).", "Together these used 38 vCPU-hours."]}}